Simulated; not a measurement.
{"material": "amorphous Zn₅₃Si₂₀Sn₁₉Ga₈ oxide", "family": "amorphous oxide semiconductors", "design": {"base": "Zn", "second": "Sn", "second_percent": 19, "third": "Si", "third_percent": 20, "fourth": "Ga", "fourth_percent": 8}, "nominal_atomic_percent": {"Ga": 3.29, "O": 58.85, "Si": 8.23, "Sn": 7.82, "Zn": 21.81}, "method": "One cell of this glass, which learned potentials quenched from the melt and DFT then relaxed. One cell's values scatter about the glass's. Springs kept the hot anions from pairing. So fast a quench leaves more disorder than a real glass has, and the composition may really crystallise or unmix. VASP then calculated the cells in r²SCAN+rVV10 at one k-point, without spin. A cell counts as relaxed if no force is over 0.15 eV/Å. A learned potential proposes how the ions follow a strain or a field, and directions in which it slides are pinned. That can leave one cell's modulus a fifth too high. The moduli are Voigt's averages, an upper bound. Neighbours are counted within 1.32 times the cation's usual distance to its three nearest anions, and their means are over the cations. The mean bond length averages each kind of bond's median. The formation energy is from the elements' crystals and molecules, whose runs had their own cutoff and k-meshes, with no correction. The electrons' responses are plain r²SCAN's. ε∞ is from our DFT code, by perturbation theory on a 3×3×3 mesh, with the cells as VASP had relaxed them. The ions' part of κ is VASP's, with Born charges from a finite field at one k-point. The spectrum is VASP's, of independent electrons on a 3×3×3 mesh, with the empty bands raised by HSE06's shift. Tauc's line is fitted where α is 30,000 to 200,000 per cm, and no gap is given where it ends well below the cells' lowest transitions. The index is at 633 nm, from our DFT code's ε∞, with that spectrum's dispersion.", "check_against_measurements": {"summary": "Against measurements on dense films and bulk glasses of oxides and oxynitrides, this method's mean error, and its root-mean-square error in a change, were: density 1% low and 5% (45 cases); Young's modulus 18% low and 21% (29 cases); index 1% high and 3% (34 cases); dielectric constant κ 3% low and 37% (76 cases); Tauc gap 13% low and 23% (31 cases, and 1 with no value). Over amorphous materials of all sorts, they were 1% high and 2% for 50 bond lengths, and 1% high and 13% for 53 coordination numbers. No formation energy or thermal conductivity was compared. Those cases had ε∞ from VASP's finite field at one k-point, so the index and κ with our DFT code's ε∞ haven't been compared with measurements.", "properties": {"density": {"bar": "met", "least_change_taken_as_resolved": "12%"}, "Young's modulus": {"bar": "missed, with an error in a change of 21% (23% among films), against a bar of 11% and 64% for predicting no change", "least_change_taken_as_resolved": "26%"}, "refractive index": {"bar": "missed, with an error in a change of 4.1% among films, against a bar of 3.5% and 19% for predicting no change", "least_change_taken_as_resolved": "7%"}, "dielectric constant κ": {"bar": "missed, with an error in a change of 37% (45% among films), against a bar of 15% and 90% for predicting no change", "least_change_taken_as_resolved": "57%"}, "mean bond length": {"bar": "missed, with an error in a change of 2.7% among films, against a bar of 2% and 22% for predicting no change", "least_change_taken_as_resolved": "4%"}, "mean coordination number": {"bar": "missed, with an error in a change of 13% (15% among films), against a bar of 10% and 69% for predicting no change", "least_change_taken_as_resolved": "17%"}}}, "atoms_in_the_cell": {"Ga": 2, "O": 59, "Si": 9, "Sn": 8, "Zn": 22}, "density_g_per_cm3": 4.994, "youngs_modulus_gpa": 81.622, "mean_coordination": 4.488, "mean_bond_length_angstrom": 1.93, "formation_energy_ev_per_atom": -1.992, "static_dielectric_constant": 11.946, "refractive_index": 1.916, "bulk_modulus_gpa": 78.964, "shear_modulus_gpa": 30.737, "electronic_dielectric_constant": 3.546, "hse06_gap_between_levels_at_gamma_ev": 2.994, "failures": [], "structure_from_the_learned_potential": {"cubic_cell_side_angstrom": 10.76, "positions_angstrom": {"Ga": [[7.106, 0.202, 2.247], [9.646, 6.412, 7.16]], "O": [[7.271, 10.472, 0.39], [10.449, 1.981, 6.991], [3.609, 1.77, 3.704], [7.955, 6.165, 6.32], [1.638, 6.726, 3.652], [9.693, 8.389, 10.461], [2.002, 5.089, 9.99], [2.773, 6.53, 6.714], [6.432, 3.493, 5.068], [4.923, 9.381, 10.747], [5.755, 0.391, 8.909], [1.823, 3.902, 7.275], [6.479, 4.267, 10.171], [6.834, 2.014, 2.225], [4.117, 3.072, 6.2], [4.303, 6.976, 2.052], [2.234, 8.539, 0.878], [2.499, 1.269, 1.238], [10.648, 3.363, 10.1], [9.349, 8.209, 6.644], [4.201, 4.019, 1.679], [6.116, 7.786, 8.609], [10.327, 10.209, 8.233], [8.489, 6.302, 9.199], [3.862, 2.872, 8.808], [0.114, 6.811, 8.565], [10.347, 0.146, 0.729], [6.283, 8.468, 6.052], [7.51, 2.836, 7.61], [9.805, 4.484, 7.463], [1.266, 4.125, 1.522], [5.055, 1.271, 0.429], [9.512, 3.064, 2.253], [5.558, 4.929, 7.109], [1.544, 9.741, 5.882], [0.063, 6.155, 5.637], [8.784, 1.498, 9.871], [3.756, 8.534, 4.449], [4.409, 5.203, 4.628], [5.527, 10.053, 2.626], [10.571, 8.528, 4.256], [6.999, 4.804, 2.535], [3.843, 9.162, 7.812], [8.143, 1.654, 4.632], [10.618, 0.417, 4.393], [2.041, 0.121, 9.615], [7.125, 7.212, 0.842], [9.856, 6.22, 3.123], [7.905, 9.795, 8.327], [9.274, 3.978, 4.797], [7.043, 7.678, 3.581], [2.576, 1.324, 6.959], [1.389, 3.963, 4.382], [8.635, 10.48, 5.969], [1.725, 9.868, 3.095], [4.539, 6.365, 9.998], [8.441, 10.269, 3.227], [5.526, 0.347, 6.076], [10.432, 5.87, 0.252]], "Si": [[0.705, 4.605, 0.074], [0.083, 6.922, 4.193], [9.007, 0.311, 4.494], [5.121, 4.243, 5.695], [9.144, 9.656, 7.262], [0.802, 9.846, 4.453], [5.748, 10.74, 10.456], [3.02, 2.805, 7.405], [9.866, 6.899, 9.871]], "Sn": [[0.191, 3.63, 5.945], [7.904, 3.263, 3.417], [2.812, 8.1, 2.755], [1.504, 10.367, 0.732], [9.072, 10.228, 10.027], [9.411, 2.762, 8.494], [6.583, 6.303, 9.963], [5.785, 9.692, 7.544]], "Zn": [[5.622, 8.841, 4.253], [1.441, 10.717, 7.739], [3.288, 1.536, 10.132], [6.175, 6.746, 6.979], [8.046, 6.516, 2.409], [3.83, 1.045, 5.404], [6.877, 1.654, 6.149], [2.644, 3.022, 2.584], [7.953, 4.287, 6.269], [1.898, 5.829, 8.203], [10.716, 4.407, 2.974], [5.803, 3.466, 8.567], [5.881, 3.214, 0.974], [9.857, 2.077, 0.727], [2.495, 5.533, 5.104], [2.976, 8.363, 6.248], [3.578, 5.26, 0.391], [8.036, 7.799, 5.16], [5.165, 5.404, 2.85], [5.687, 8.294, 1.493], [4.189, 0.721, 2.271], [4.121, 8.13, 9.415]]}}, "structure_relaxed_by_dft": {"cubic_cell_side_angstrom": 10.738, "positions_angstrom": {"Ga": [[7.099, 0.197, 2.249], [9.624, 6.401, 7.159]], "O": [[7.252, 10.442, 0.391], [10.431, 1.958, 6.971], [3.597, 1.765, 3.714], [7.93, 6.154, 6.301], [1.634, 6.696, 3.626], [9.674, 8.368, 10.468], [2.001, 5.088, 9.977], [2.78, 6.525, 6.707], [6.422, 3.49, 5.053], [4.899, 9.37, 10.734], [5.75, 0.406, 8.891], [1.815, 3.907, 7.261], [6.491, 4.255, 10.148], [6.823, 2.01, 2.22], [4.11, 3.068, 6.191], [4.282, 6.941, 2.013], [2.223, 8.506, 0.843], [2.481, 1.272, 1.247], [10.643, 3.335, 10.073], [9.34, 8.191, 6.613], [4.192, 4.006, 1.688], [6.106, 7.787, 8.592], [10.313, 10.175, 8.234], [8.476, 6.298, 9.16], [3.852, 2.874, 8.799], [0.128, 6.81, 8.56], [10.317, 0.136, 0.737], [6.267, 8.454, 6.035], [7.497, 2.817, 7.597], [9.787, 4.471, 7.454], [1.266, 4.117, 1.524], [5.042, 1.287, 0.429], [9.492, 3.054, 2.25], [5.551, 4.914, 7.108], [1.56, 9.744, 5.857], [0.076, 6.132, 5.628], [8.759, 1.486, 9.85], [3.737, 8.51, 4.416], [4.405, 5.212, 4.626], [5.507, 10.039, 2.629], [10.567, 8.516, 4.252], [6.99, 4.8, 2.518], [3.82, 9.16, 7.795], [8.119, 1.647, 4.61], [10.608, 0.436, 4.369], [2.029, 0.127, 9.601], [7.115, 7.2, 0.821], [9.825, 6.213, 3.126], [7.889, 9.764, 8.307], [9.26, 3.967, 4.788], [7.006, 7.664, 3.55], [2.566, 1.325, 6.953], [1.399, 3.941, 4.367], [8.634, 10.471, 5.961], [1.72, 9.847, 3.059], [4.525, 6.336, 9.952], [8.433, 10.222, 3.226], [5.513, 0.337, 6.062], [10.391, 5.836, 0.254]], "Si": [[0.704, 4.586, 0.072], [0.088, 6.909, 4.188], [8.997, 0.31, 4.482], [5.112, 4.239, 5.686], [9.134, 9.634, 7.248], [0.812, 9.842, 4.429], [5.73, 10.727, 10.438], [3.012, 2.807, 7.394], [9.848, 6.884, 9.859]], "Sn": [[0.194, 3.617, 5.931], [7.884, 3.263, 3.408], [2.801, 8.07, 2.723], [1.497, 10.343, 0.736], [9.045, 10.198, 10.013], [9.398, 2.744, 8.476], [6.565, 6.288, 9.925], [5.77, 9.672, 7.54]], "Zn": [[5.601, 8.844, 4.251], [1.442, 10.692, 7.725], [3.27, 1.55, 10.12], [6.146, 6.736, 6.96], [8.041, 6.512, 2.385], [3.807, 1.02, 5.401], [6.865, 1.642, 6.136], [2.63, 3.02, 2.598], [7.935, 4.277, 6.267], [1.916, 5.836, 8.205], [10.692, 4.397, 2.974], [5.789, 3.435, 8.564], [5.869, 3.213, 0.972], [9.83, 2.066, 0.729], [2.489, 5.521, 5.103], [2.973, 8.352, 6.227], [3.571, 5.266, 0.41], [8.004, 7.777, 5.14], [5.165, 5.402, 2.848], [5.689, 8.277, 1.511], [4.182, 0.738, 2.269], [4.092, 8.117, 9.407]]}}, "run_times": ["r²SCAN response to a field in our DFT code, 4 runs (100 to 102 atoms): 27 to 32 s each on one H100."]}